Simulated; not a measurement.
{"formula": "SrCd5Cl12", "space_group": "C2/m", "property": "spin–orbit splittings at the band edges", "method": {"name": "r²SCAN with spin–orbit coupling", "program": "dft", "known_error": "In our tests on 11 semiconductors with no atom heavier than tellurium, r²SCAN's split-off energies were typically 5% under the measured ones (in Carrier and Wei, arXiv:cond-mat/0403409), while its gaps are usually too narrow, and its spin splittings have had only one test against measurement (Sakano et al., arXiv:1205.3005)."}, "notes": ["The bands, and so the gap, were made self-consistent with spin–orbit coupling, with no atom moved.", "The crystal has an inversion, which with time reversal keeps every level twofold, so no band's spins are split.", "Coordinates of k are in the reciprocal axes of the conventional cell.", "The remaining notes are on the crystal's structure and ground state.", "The gap of a halide in r²SCAN+rVV10 is typically 25 to 35% too narrow, by our tests."], "values": {"r²SCAN_gap_without_the_coupling_eV": 4.24, "r²SCAN_gap_with_the_coupling_eV": 4.24, "valence_top_at": "near k = (0.4, 0.31, −0.21)", "conduction_bottom_at": "Γ", "valence_spin_splitting_meV": 0, "valence_spin_splitting_coefficient_α_eV_Å": 0, "conduction_spin_splitting_meV": 0, "conduction_spin_splitting_coefficient_α_eV_Å": 0}, "structure": {"cell": {"a": 6.776, "b": 11.736, "c": 11.809, "beta": 101.03}, "sites": [["Sr", "2a", 0, 0, 0], ["Cd", "2d", 0, 0.5, 0.5], ["Cd", "4g", 0, 0.3333, 0], ["Cd", "4h", 0, 0.1665, 0.5], ["Cl", "4i", 0.1249, 0, 0.3779], ["Cl", "4i", 0.3179, 0, 0.8715], ["Cl", "8j", 0.1275, 0.3339, 0.3807], ["Cl", "8j", 0.2232, 0.1804, 0.1287]], "relaxed_in": "r²SCAN+rVV10", "starting_structure": "a calculated one from the Alexandria database"}, "ground_state": {"method": "r²SCAN+rVV10", "program": "dft", "energy_above_hull_meV_per_atom": 31, "magnetic_order": "none"}, "notes_on_the_results": {"notes": ["Without the coupling, neither edge is a threefold level that lies clear of the other bands, so no split-off energy is given."]}, "run_times": {"this_property": ["r²SCAN single point (18 atoms, 24 k-points): 14 s on 4 vCPUs (Intel Xeon).", "r²SCAN single point (18 atoms, 108 k-points): 14 s on 16 vCPUs (Intel Xeon).", "r²SCAN single point with band energies, 2 runs (18 atoms, 24 k-points): 19 s (bands at 35 k-points) and 21 s (bands at 77 k-points) on 16 vCPUs (Intel Xeon).", "r²SCAN+SOC single point with band energies (18 atoms, 24 k-points, with a search for the band edges over many further k-points): 37 s on 16 vCPUs (Intel Xeon).", "Together these used 25 vCPU-minutes."]}}